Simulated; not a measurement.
{"molecule": "AsH(OMe)", "what": "The cross section and rate for the ionisation of hydrido(methoxo)arsenic by electrons, with its polarisability, in the gas", "formula": "CH4AsO", "ligands": {"OMe": "methoxo"}, "about": "Each species is calculated as one molecule in vacuum, in its lowest form found. Molecules are chosen to fill series, and some have never been made.", "series": ["The ions of MH(OMe), in the gas", "The ions of AsHX, in the gas", "The ions of AsHₙ(OMe), in the gas", "The ions of AsH₂₋ₙ(OMe)ₙ, in the gas"], "method": {"structure": "The lowest form found of the neutral, a doublet, from starts that the learned potential OrbMol-v2 proposed. It was relaxed in ωB97X-D3(BJ), in PySCF.", "cross_section": "The binary-encounter-Bethe (BEB) model of Kim and Rudd (Phys. Rev. A 50, 3954), a formula with no fitted constant, on the binding and kinetic energies of Hartree–Fock orbitals from PySCF 2.15.1. Those are in def2-TZVP. The level with the largest share (96%) of the orbital that ωB97X-D3(BJ)'s ion lacks is moved to ωB97M-V's vertical ionisation energy, as is any that lies above that, and the others keep Hartree–Fock's energies, which are often too deep. The rates depend strongly on those levels, so they're rougher than the peak. It's the total over all the ions that a collision gives, but leaves out excitation followed by autoionisation. Orbitals of like energies are listed together. Atoms beyond Ne have that basis uncontracted, and SBKJC core potentials, after Huo and Kim (Chem. Phys. Lett. 319, 576). Ionisation from those cores is left out.", "on_G₀W₀'s_levels": "The same sum, on ωB97X-D3(BJ)'s orbitals in that basis, with their binding energies from PySCF's G₀W₀ (density-fitted, by analytic continuation), and with no level moved. Each estimates a band of the photoelectron spectrum, without spin–orbit coupling, though beyond about 20 eV a real band often breaks up into satellites. Levels that DFT puts deeper than 40 eV only keep DFT's energies, and are marked so. A level's make-up is Löwdin's, in the free atoms' orbitals. Each spin has levels of its own, which only roughly stand for the ion's multiplets.", "dipole_and_polarisability": "ωB97M-V without its VV10 term, in PySCF, with all electrons in x2c-TZVPPall and diffuse functions. The polarisability is the electronic part alone, from the dipole in small static fields."}, "checks_against_measurements": ["On 13 measured peak cross sections of main-group molecules (etchants, CO2 and halides of Si, Ga, Ge and Sn), BEB on Hartree–Fock's levels is off by a mean of 1.54 Å² (20.6%), and it misses the limits that were set beforehand (20% in values, 50% in their differences, and 85% of those with the right sign). Its mean signed error is -9.8%, and its largest is 3.71 Å². Its differences between related molecules are 38% off, and 10 of the 11 that are clearly not zero have the right sign. On those 13, BEB on G₀W₀'s levels is off by 22.7%, and misses the limits too. On 7 more (alcohols, oxides of nitrogen and C2H2), which are too few to judge, the two are off by 12.5% and 20.6%, or 16.1% and 19.5% with a rough value for SiMe4.", "The rates, and the cross sections away from the peak, aren't checked.", "On 240 measured photoelectron bands up to 20 eV, of 50 small closed-shell molecules with no metal (matched in order), G₀W₀ is off by a mean of 0.24 eV (1.6%) and at most 1.0 eV, which passes the limit of 3% that was set beforehand. On 58 measured first bands of closed shells, many with heavy atoms, G₀W₀ is off by a mean of 0.15 eV (1.3%) and at most 0.5 eV, which passes the limit of 3% that was set beforehand. Radicals' aren't checked.", "On 16 measured polarisabilities (of hydrides, halides, three metallocenes and OsO4), ωB97M-V is off by a mean of 0.31 Å³ (3.6%), which passes the limit of 6% that was set beforehand, as do its trends. It had no case like this one, so this counts as unchecked."], "vertical_ionisation_energy_eV": {"ωB97M-V": 8.12, "PBE0-D3(BJ)": 8.2, "r²SCAN-D4": 8.22, "B2GP-PLYP-D3(BJ)": 8.06, "CCSD(T)": 8.07}, "Hartree–Fock_orbitals_[binding_eV,kinetic_eV,electrons]": [[8.9, 22.4, 1, "moved to the ionisation energy"], [11.0, 18.4, 1], [11.5, 19.0, 1], [12.2, 50.0, 1], [12.8, 47.6, 2], [13.1, 44.0, 1], [16.2, 31.0, 1], [16.7, 37.2, 2], [16.8, 39.8, 1], [16.9, 33.0, 1], [17.3, 37.1, 1], [20.8, 25.2, 1], [22.1, 23.6, 1], [25.4, 38.6, 2], [36.6, 67.9, 2], [306.8, 436.0, 2], [559.4, 794.5, 2]], "BEB_cross_section_Å²": {"10 eV": 0.259, "12 eV": 0.612, "15 eV": 1.57, "20 eV": 3.29, "30 eV": 5.9, "50 eV": 7.97, "70 eV": 8.37, "100 eV": 8.1, "200 eV": 6.38, "500 eV": 3.73, "1000 eV": 2.25}, "its_peak": {"eV": 72, "Å²": 8.38}, "BEB_rate_coefficient_for_Maxwellian_electrons_m³_per_s": {"kT = 2 eV": {"value": 3.5e-16, "with_the_methods'_highest_and_lowest_ionisation_energies": [3.4e-16, 3.6e-16]}, "kT = 3 eV": {"value": 2.3e-15, "with_the_methods'_highest_and_lowest_ionisation_energies": [2.2e-15, 2.3e-15]}, "kT = 5 eV": {"value": 1.3e-14, "with_the_methods'_highest_and_lowest_ionisation_energies": [1.3e-14, 1.3e-14]}, "kT = 10 eV": {"value": 6.1e-14, "with_the_methods'_highest_and_lowest_ionisation_energies": [6.1e-14, 6.1e-14]}}, "on_G₀W₀'s_levels": {"G₀W₀_levels_[binding_eV,kinetic_eV,electrons,make-up]": [[8.2, 25.3, 1, "80% As 4p"], [10.9, 19.6, 1, "52% As 4p, 22% H 1s"], [11.1, 49.8, 1, "65% O 2p"], [11.3, 19.9, 1, "51% As 4p, 25% H 1s"], [11.8, 51.0, 2, "60% O 2p"], [11.9, 45.6, 1, "53% O 2p"], [15.5, 31.7, 2, "34% C 2p, 25% H 1s"], [15.6, 41.3, 2, "40% O 2p, 29% C 2p"], [15.8, 32.9, 2, "47% C 2p, 24% O 2p"], [19.2, 25.9, 1, "42% As 4s, 22% H 1s"], [20.0, 26.1, 1, "44% As 4s, 23% H 1s"], [22.8, 38.4, 2, "34% C 2s, 26% H 1s"], [31.1, 67.8, 2, "65% O 2s"], [280.8, 435.6, 2, "99% C 1s", "DFT's"], [523.2, 793.9, 2, "100% O 1s", "DFT's"]], "BEB_cross_section_Å²": {"10 eV": 0.217, "12 eV": 0.623, "15 eV": 1.73, "20 eV": 3.71, "30 eV": 6.57, "50 eV": 8.77, "70 eV": 9.17, "100 eV": 8.83, "200 eV": 6.93, "500 eV": 4.03, "1000 eV": 2.43}, "its_peak": {"eV": 70, "Å²": 9.17}, "BEB_rate_coefficient_for_Maxwellian_electrons_m³_per_s": {"kT = 2 eV": 3.6e-16, "kT = 3 eV": 2.5e-15, "kT = 5 eV": 1.4e-14, "kT = 10 eV": 6.8e-14}, "agreement": "Its first level, at 8.24 eV, is 2% above ωB97M-V's vertical ionisation energy. Its peak is 9% above that on Hartree–Fock's levels, and its rate at kT = 3 eV is 7% above theirs."}, "in_ωB97M-V": {"dipole_moment_D": 1.3, "mean_polarisability_Å³": 7.57}, "atoms_in_ωB97X-D3(BJ)_Å": "As 0.000 0.000 0.000; H 1.353 0.679 0.248; C 2.002 -1.386 -1.336; O 0.618 -1.303 -1.037; H 2.145 -2.249 -1.989; H 2.350 -0.485 -1.852; H 2.595 -1.525 -0.425", "run_times": ["ωB97X-D3(BJ) relaxations of a neutral species, with its vibrations, and its single points in four functionals and with spin–orbit coupling, and its ions at that structure, its Hartree–Fock orbitals and its dipole in small fields, in PySCF (7 atoms): 400 s on 4 vCPUs (AMD EPYC).", "ωB97X-D3(BJ) single points of a neutral and its cation, with the neutral's Hartree–Fock orbitals and G0W0 levels, in PySCF (7 atoms): 39 s on 4 vCPUs (AMD EPYC)."]}